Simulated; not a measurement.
{"formula": "Er3Fe4Ge4", "space_group": "Immm", "property": "magnetic ground state among collinear orders", "method": {"name": "r²SCAN", "program": "our DFT code", "known_error": "On metals of V to Ni other than oxides and halides in our tests, it told rightly whether a magnet has a net moment or is an antiferromagnet in 82 of 96, made strong magnets' net moments 14% too large on average, and gave moments to 13 of 22 that have no magnetic order. Its competing phases and elements may have used one too. Put on one zero, their energies agreed within 0.13 meV per atom in nine of ten, but about one magnetic run in fifty ended in another state."}, "notes": ["The moments are spins alone, and a site's is that within a sphere whose radius is about 0.4 of its atom's shortest bond.", "A label such as Er2 counts that element's sites, in the structure's order.", "Er is calculated as trivalent, with its 4f electrons held in the core, so their moment and levels are left out. Its PAW file is pslibrary's, regenerated with an added f projector that was set by agreement with VASP.", "r²SCAN puts the magnetic metals Cr, Fe and Co too low in energy beside many of their compounds, so one that has been made can seem unstable, most of all where that element is among its competing phases.", "r²SCAN can give a metal moments that are too large, or that the real one lacks, and can choose the wrong order."], "caution": "Some of these results are doubtful; see the notes after them.", "structure": {"cell": {"a": 4.156, "b": 6.781, "c": 13.47}, "sites": [["Er", "2a", 0, 0, 0], ["Er", "4j", 0.5, 0, 0.3723], ["Fe", "8l", 0, 0.322, 0.3276], ["Ge", "4h", 0, 0.1949, 0.5], ["Ge", "4i", 0, 0, 0.2223]], "relaxed_in": "r²SCAN", "starting_structure": "a calculated one from the Materials Project"}, "values": {"magnetic_order_without_4f_moments": "antiferromagnetic", "kind_of_order_is_decided_in_this_method": true, "net_moment_without_4f_moments_μB_per_formula_unit": 0.0, "site_moments_without_4f_moments_μB": {"Er2": [0.05, -0.05], "Fe": [2.63, -2.63]}, "list_of_orders": [{"order": "the ground state's order (spins opposed in none of the Fe–Fe pairs at 2.49 Å, half at 2.94 Å, all at 4.37 Å and all at 4.82 Å)", "energy_meV_per_magnetic_atom": -52}, {"order": "spins opposed in none of the Fe–Fe pairs at 2.49 Å, half at 2.94 Å, all at 4.37 Å and none at 4.82 Å", "energy_meV_per_magnetic_atom": -37}, {"order": "spins opposed in none of the Fe–Fe pairs at 2.49 Å, none at 2.94 Å, none at 4.37 Å and all at 4.82 Å", "energy_meV_per_magnetic_atom": -10.1}, {"order": "spins opposed in none of the Fe–Fe pairs at 2.49 Å, half at 2.94 Å, none at 4.37 Å and all at 4.82 Å", "energy_meV_per_magnetic_atom": -6.2}, {"order": "parallel spins", "energy_meV_per_magnetic_atom": 0}, {"order": "spins opposed in all of the Fe–Fe pairs at 2.49 Å, none at 2.94 Å, all at 4.37 Å and none at 4.82 Å", "energy_meV_per_magnetic_atom": 132}]}, "ground_state": {"method": "r²SCAN", "program": "our DFT code", "energy_above_hull_meV_per_atom": 32}, "notes_on_the_results": {"notes": ["By their coarse meshes of k-points, the list's energies can be several meV off.", "Spins are parallel out to 2.41 Å, and opposed in half of the Fe–Fe pairs at 3.11 Å and in all at 4.16 Å.", "This is the lowest state found from 18 collinear starts. The list's distances and energies, per Fe, are from rougher runs with fewer k-points, on the structure relaxed from parallel spins. With the two compared states relaxed and with the full k-points, this state lies 79 meV per Fe below parallel spins. The list leaves out further states, from +10.2 up."]}}